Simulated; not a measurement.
{"series": "added S, on bare Ag(111)", "what_changes": "the coverage", "about": "These values are gathered from the members' own records, and the series may have further members that aren't given here. A pair of members is compared in the methods that have both. The methods disagree on it if two put it in opposite orders, each by more than any stated margin, and it's otherwise too close to tell if one is within that margin. Signs are counted likewise. A percentage is null where the mean size is within the margin. Agreement between methods doesn't show that they're right.", "quantities": [{"quantity": "the mean energy of 1/2 S₂(g) → S(surface), in eV"}, {"quantity": "the change of the work function, in eV", "methods_and_checks": [{"for": ["1.2 per nm², or 1/12 for each (1×1) cell of the unreconstructed face", "3.5 per nm², or 1/4 for each (1×1) cell of the unreconstructed face"], "about": "r²SCAN+rVV10, on the lowest structures that a search on learned potentials and DFT's relaxations found. A mean or a change counts from the starting surface. RPBE and rev-vdW-DF2 are single points on the r²SCAN+rVV10 structures and lattice, and of those only rev-vdW-DF2 has dispersion. The cell keeps the untreated lattice, so a modified layer can be strained. Energies have no zero-point, thermal or spin–orbit terms, and none is a barrier. Against measurements, r²SCAN+rVV10 overbound atoms on metals by a mean 12% of their bonds (28% for halogens), where RPBE erred by 5%, and its shifts of levels were off by 38%. Both missed our marks."}, {"for": ["4.6 per nm², or 1/3 for each (1×1) cell of the unreconstructed face", "6.9 per nm², or 1/2 for each (1×1) cell of the unreconstructed face", "10.4 per nm², or 3/4 for each (1×1) cell of the unreconstructed face", "13.9 per nm², or 1 for each (1×1) cell of the unreconstructed face"], "about": "r²SCAN+rVV10, on the lowest structures that a search on learned potentials and DFT's relaxations found. A mean or a change counts from the starting surface. RPBE and rev-vdW-DF2 are single points on the r²SCAN+rVV10 structures and lattice, and of those only rev-vdW-DF2 has dispersion. The cell keeps the untreated lattice, so a modified layer can be strained. Energies have no zero-point, thermal or spin–orbit terms, and none is a barrier. Against measurements, r²SCAN+rVV10 overbound atoms on metals by a mean 12% of their bonds (28% for halogens), where RPBE erred by 5%, and its shifts of levels were off by 38%. Both missed our marks. A rebuilt layer's shift of levels depends on the structure that its search ended in, which all the methods share. In 76 such layers a second search moved it by a mean 22% (0.24 eV) in r²SCAN+rVV10, and by up to 2 eV, with a change of sign. It moved 78 plain overlayers' shifts by a mean 4%, and seven of those by 0.05 to 0.5 eV."}], "members": [{"member": "1.2 per nm², or 1/12 for each (1×1) cell of the unreconstructed face", "r²SCAN+rVV10": 0.47, "RPBE": 0.46, "rev-vdW-DF2": 0.4}, {"member": "3.5 per nm², or 1/4 for each (1×1) cell of the unreconstructed face", "r²SCAN+rVV10": 1.22, "RPBE": 1.18, "rev-vdW-DF2": 1.01}, {"member": "4.6 per nm², or 1/3 for each (1×1) cell of the unreconstructed face", "r²SCAN+rVV10": 0.88, "RPBE": 0.86, "rev-vdW-DF2": 0.73}, {"member": "6.9 per nm², or 1/2 for each (1×1) cell of the unreconstructed face", "r²SCAN+rVV10": 0.45, "RPBE": 0.46, "rev-vdW-DF2": 0.36}, {"member": "10.4 per nm², or 3/4 for each (1×1) cell of the unreconstructed face", "r²SCAN+rVV10": 0.73, "rev-vdW-DF2": 0.55}, {"member": "13.9 per nm², or 1 for each (1×1) cell of the unreconstructed face", "r²SCAN+rVV10": 0.87, "RPBE": 0.8, "rev-vdW-DF2": 0.67}]}, {"quantity": "the energy to take off Ag(g), in eV", "methods_and_checks": ["r²SCAN+rVV10. Each value is one local removal from the lowest structure that a search found, with ligands from within 5 Å. What stays behind was only relaxed, so a value is an upper bound, and can jump by several eV between members with the atom that was within reach and how well its hole heals. All the methods share those structures, so their agreement doesn't make such a jump a trend in etching. None has been checked against a measurement. RPBE and rev-vdW-DF2 are single points on the r²SCAN+rVV10 structures and lattice, and of those only rev-vdW-DF2 has dispersion. The cell keeps the untreated lattice, so a modified layer can be strained. Energies have no zero-point, thermal or spin–orbit terms, and none is a barrier."], "members": [{"member": "1.2 per nm², or 1/12 for each (1×1) cell of the unreconstructed face", "note": "Bonds cut: 9 Ag–Ag and 1 Ag–S.", "r²SCAN+rVV10": 3.46, "RPBE": 2.2, "rev-vdW-DF2": 3.01}, {"member": "3.5 per nm², or 1/4 for each (1×1) cell of the unreconstructed face", "note": "Bonds cut: 9 Ag–Ag and 1 Ag–S.", "r²SCAN+rVV10": 3.35, "RPBE": 2.08, "rev-vdW-DF2": 2.93}, {"member": "4.6 per nm², or 1/3 for each (1×1) cell of the unreconstructed face", "note": "Bonds cut: 7 Ag–Ag and 2 Ag–S.", "r²SCAN+rVV10": 3.29, "RPBE": 2.08, "rev-vdW-DF2": 2.9}, {"member": "6.9 per nm², or 1/2 for each (1×1) cell of the unreconstructed face", "note": "Bonds cut: 3 Ag–Ag and 2 Ag–S.", "r²SCAN+rVV10": 3.19, "RPBE": 2.09, "rev-vdW-DF2": 2.77}, {"member": "10.4 per nm², or 3/4 for each (1×1) cell of the unreconstructed face", "note": "Bonds cut: 6 Ag–Ag and 2 Ag–S.", "r²SCAN+rVV10": 3.42, "RPBE": 2.14, "rev-vdW-DF2": 2.92}, {"member": "13.9 per nm², or 1 for each (1×1) cell of the unreconstructed face", "note": "Bonds cut: 6 Ag–Ag and 3 Ag–S.", "r²SCAN+rVV10": 3.14, "RPBE": 1.99, "rev-vdW-DF2": 2.72}], "agreement": {"margin": 0.03, "all methods": {"on_each_member's_sign": {"agree": 6, "disagree": 0}, "on_each_pair's_order": {"agree": 10, "disagree": 0, "too_close_to_tell": 5}}, "RPBE against r²SCAN+rVV10": {"on_each_member's_sign": {"agree": 6, "disagree": 0}, "on_each_pair's_order": {"agree": 12, "disagree": 0, "too_close_to_tell": 3}, "mean_difference": -1.21, "mean_absolute_difference_as_percent_of_the_mean_size": 36.6, "mean_absolute_difference_in_changes_between_members_as_percent_of_their_mean_size": 55.7}, "rev-vdW-DF2 against r²SCAN+rVV10": {"on_each_member's_sign": {"agree": 6, "disagree": 0}, "on_each_pair's_order": {"agree": 12, "disagree": 0, "too_close_to_tell": 3}, "mean_difference": -0.433, "mean_absolute_difference_as_percent_of_the_mean_size": 13.1, "mean_absolute_difference_in_changes_between_members_as_percent_of_their_mean_size": 27.2}}}]}